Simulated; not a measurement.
{"formula": "RbBe2F5", "space_group": "C2", "property": "electronic permittivity and Born charges", "method": {"name": "HSE06 perturbation theory, with the ions held, on the structure from r²SCAN", "program": "dft", "known_error": "In our tests of HSE06 on 19 crystals without moments, the electronic permittivity was typically 2% from the measured one, and at worst 35% too low."}, "notes": ["The indices and the reflectance, at normal incidence, hold well below the gap and above the vibrations, and the polarisability is by Clausius and Mossotti's relation. A single permittivity is a mean over directions, and the single index and the reflectance follow from the mean electronic permittivity. The principal indices are listed lowest first, and the birefringence is their spread.", "Tensors have x along a and y in the plane of a and b, and a Born tensor is that of the atom at its site's listed position, with a row for each direction of the field. An element's sites are numbered in the structure's order.", "The structure's stability wasn't tested in HSE06.", "The remaining notes are on the crystal's structure and ground state.", "The gap of a halide in r²SCAN is typically 25 to 35% too narrow, by our tests."], "values": {"electronic_permittivity": 1.81, "refractive_index": 1.35, "principal_refractive_indices": [1.344, 1.346, 1.35], "birefringence": 0.007, "reflectance_below_the_gap": 0.022, "electronic_polarisability_Å3_per_formula_unit": 5.72, "electronic_permittivity_tensor": [[1.82, 0, 0], [0, 1.81, 0], [0, 0, 1.81]], "born_charges_e": [{"site": "Rb", "mean": 1.21, "tensor": [[1.25, 0, 0], [0, 1.23, 0], [0, 0, 1.15]]}, {"site": "Be", "mean": 1.81, "tensor": [[1.82, -0.06, -0.02], [0.05, 1.8, 0.05], [-0.01, -0.04, 1.8]]}, {"site": "F1", "mean": -0.96, "tensor": [[-1.31, 0, -0.27], [0, -0.77, 0], [-0.25, 0, -0.8]]}, {"site": "F2", "mean": -0.98, "tensor": [[-0.88, -0.01, 0.05], [-0.03, -0.89, 0.11], [0.05, 0.14, -1.16]]}, {"site": "F3", "mean": -0.96, "tensor": [[-0.91, 0.32, 0.1], [0.32, -1.14, -0.27], [0.09, -0.24, -0.82]]}]}, "measured": ["Measured on RbBe2F5 (phase not stated): refractive index 1.332 (mean index)."], "structure": {"cell": {"a": 8.184, "b": 4.474, "c": 6.157, "beta": 94.76}, "sites": [["Rb", "2a", 0, 0, 0], ["Be", "4c", 0.1657, 0.5839, 0.5885], ["F", "2b", 0, 0.7378, 0.5], ["F", "4c", 0.1622, 0.4804, 0.8179], ["F", "4c", 0.1967, 0.3265, 0.4248]], "relaxed_in": "r²SCAN", "starting_structure": "a calculated one from the Materials Project"}, "ground_state": {"method": "r²SCAN", "program": "dft", "energy_above_hull_meV_per_atom": 0, "magnetic_order": "none"}, "notes_on_the_results": {"notes": ["The remaining notes are on the crystal's structure and ground state.", "The crystal's relaxation began in space group P1 with 8 atoms in the primitive cell, and ended within 0.03 Å of the higher symmetry of space group C2."]}, "run_times": {"this_property": ["HSE06 single point (8 atoms, 24 k-points): 9 s on 16 vCPUs (AMD EPYC).", "HSE06 DFPT permittivity and Born charges with their ground state (8 atoms, 24 k-points, further k-points of its own for the field's response): 25 s on 16 vCPUs (AMD EPYC).", "Together these used 9.1 vCPU-minutes."]}}